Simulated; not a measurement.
{"formula": "BaAl2Si2", "space_group": "Cmcm", "property": "optical response and colour of a metal", "method": {"name": "r²SCAN", "program": "dft", "known_error": "In our tests on 21 metals, its reflectance near 633 nm missed the measured one by 4 percentage points in the median, but by 19 to 28 in copper, TiN and AuAl₂, and in an earlier test by 38 in VN."}, "notes": ["The spectrum is that of independent particles, without local fields or spin–orbit coupling. The free electrons' damping isn't calculated, but taken as 0.1 eV. The transitions between bands are smeared by 0.1 eV, and their lifetimes, which would smooth peaks and dips, are left out.", "A reflectance is a flat surface's at normal incidence, and the colour is that of its mirror reflection in daylight. They and ε are means over polarisations. The film is free-standing and has that mean ε, and the sunlight is AM1.5G. The sphere is far smaller than the wavelength, and a value for a range is a mean over photon energy.", "The lowest plasmon is taken as the first energy at which ε₁ rises through zero with an ε₂ under 2, or under 5 if that zero is sharp. The strongest peak of energy loss can lie far higher. Over 8 eV ε₁ often grazes zero, so the plasmon can be many eV wide, and another zero could have counted. Its energy hasn't been tested against measurement.", "The remaining notes are on the crystal's structure and ground state.", "A real form can lie above another if it is made at high pressure or temperature. DFT can also misrank two forms, as r²SCAN puts rutile above anatase, and hcp Co above bcc."], "structure": {"cell": {"a": 4.323, "b": 10.796, "c": 10.269}, "sites": [["Ba", "4c", 0, 0.0854, 0.25], ["Al", "8f", 0, 0.3783, 0.0338], ["Si", "8f", 0, 0.2005, 0.6331]], "relaxed_in": "r²SCAN", "starting_structure": "a calculated one from the Materials Project"}, "values": {"unscreened_plasma_energy_of_free_electrons_eV": 2.24, "least_unscreened_plasma_energy_over_polarisations_eV": 1.77, "polarisation_of_plasmon_and_onset": "along a", "lowest_plasmon_eV": 12.68, "interband_onset_eV": null, "reflectance_percent": {"450 nm": 56, "550 nm": 50, "633 nm": 52, "650 nm": 51}, "permittivity_at_633_nm": {"ε1": 21, "ε2": 23}, "interband_ε2": {"0.5 eV": 7.9, "0.75 eV": 5.4, "1 eV": 5.3, "1.25 eV": 6.0, "1.5 eV": 11, "2 eV": 24, "3 eV": 23, "5 eV": 6.7}, "colour_CIELAB": {"L*": 77, "a*": 2, "b*": -4, "C*": 4}, "sunlight_absorbed_by_an_opaque_piece_percent": 53, "daylight_through_a_10_nm_film_percent": 18, "width_of_hyperbolic_range_eV": 0.02, "absorption_of_a_small_sphere_in_water_um2_per_um3": {"400 to 700 nm": 8.2, "700 to 1350 nm": 2.0}, "mean_interband_ε2_from_800_to_2500_nm": 6.6}, "ground_state": {"method": "r²SCAN", "program": "dft", "energy_above_hull_meV_per_atom": 64, "magnetic_order": "none"}, "notes_on_the_results": {"notes": ["The free electrons' plasma energy is 2.24 eV (2.5 along a, 2.4 along b and 1.8 along c). The plasmon is given for light polarised along a, where the crystal conducts best. That polarisation's ε₁ first rises through zero at 0.68 eV, but with an ε₂ of 6.2 that is too damped to count as a plasmon. The lowest zero that is sharp, or has little loss, is the plasmon at 12.68 eV.", "Up to 8 eV, the mean ε₂ of the transitions between bands has a local peak of 27 at 2.6 eV. For light polarised along a, the ε₂ of the transitions between bands is already over 1 at 0.3 eV, the lowest energy that is looked at, so no onset is given. A clear window, in which it stays under 1 just above the plasmon, is looked for only where the plasmon lies under 5 eV.", "At 633 nm, depending on the polarisation, it reflects 50% along a, 51% along b and 55% along c, a contrast of 4 points by the unrounded values.", "Between 0.5 and 5 eV, a small sphere of it in water absorbs with its most prominent peak at 0.64 eV, where its cross-section for each volume is 5.5 μm² per μm³ and ε is −2.6 + 7.0i for the polarisation that absorbs most. By 5 eV that cross-section has risen further, to 68. The sphere's plasmon needs ε₁ near −3.5 and a small ε₂.", "From 2.72 eV to 3.20 eV, ε₁ is negative for one polarisation and positive for another, and that is the widest of several such stretches. But to count as hyperbolic it has to be larger in size than ε₂ in both, and no such range is 0.05 eV wide. Within that stretch it comes nearest at 2.88 eV, where ε is 9.9 + 25i along a, 1.4 + 19i along b and −4.5 + 23i along c.", "The remaining notes are on the crystal's structure and ground state.", "The crystal lies 64 meV per atom above another structure of this formula, a measured one (COD 4308097) in space group Pnma."]}, "run_times": {"this_property": ["r²SCAN single point with independent-particle optics (10 atoms, 240 k-points, 77 empty bands): 20 min on 4 vCPUs (AMD EPYC)."]}}